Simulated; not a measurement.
{"formula": "C11H12O6", "space_group": "P-1", "property": "relaxed structure and formation energy", "method": {"name": "r²SCAN+rVV10", "program": "dft", "known_error": "On molecular and organic crystals with hydrogen in our tests, none with a Hubbard U, it put 14 formation energies 0.1 eV per atom below their measured enthalpies, and made volumes 5% too small, on average. Its competing phases and elements may have used any of our builds. Put on one zero, their energies agreed within 0.13 meV per atom in nine of ten, but about one magnetic run in fifty ended in another state."}, "notes": ["The hull is built from a list of measured and predicted phases of these elements, in the same method. Most of those were relaxed by a learned potential and then loosely by DFT, which in a few left the potential's cell as it was.", "The formation energy leaves out zero-point energy, which matters with so much hydrogen.", "The cohesive energy is relative to free atoms, and not to free molecules.", "An organic compound can lie far above the hull and still keep, since its bonds change only over high barriers.", "The groups are judged by their atoms' distances, and leave out bonds to metals.", "A label such as C1 counts that element's sites, in the structure's order.", "The formation energy is relative to graphite, H₂ molecules and O₂ molecules.", "Our list of phases has no other structure of this formula, so none was compared.", "In a crystal of molecules, the gap in r²SCAN+rVV10 was typically 35 to 45% narrower than by G₀W₀ in our tests."], "caution": "Some of these results are doubtful; see the notes after them.", "values": {"formation_energy_eV_per_atom": -0.453, "energy_above_hull_meV_per_atom": 210, "cohesive_energy_eV_per_atom": 4.93, "band_gap_eV": 3.26, "gap_is_direct": false, "least_direct_gap_eV": 3.31, "density_g_per_cm3": 1.58, "volume_Å3_per_atom": 8.73, "magnetic_order": "none", "covalent_groups_of_non_metals_per_formula_unit": {"C11H12O6": 1}, "dimensions_of_bonding": 0, "is_polar": false, "nearest_neighbours_Å": {"H–O": 1.01, "C–H": 1.08, "C–O": 1.23, "C–C": 1.38}, "neighbours": {"C1 and C9": "1 H at 1.08 Å and 2 C at 1.38 to 1.40 Å (C–C–C 120°)", "C2 and C6": "1 O at 1.34 to 1.35 Å and 2 C at 1.39 to 1.42 Å", "C3 and C11": "2 O at 1.23 to 1.32 Å (121 to 123° apart) and 1 C at 1.47 to 1.49 Å", "C4 and C7": "3 C at 1.38 to 1.50 Å", "C5 and C8": "3 H at 1.09 Å and 1 O at 1.43 Å", "C10": "2 H at 1.09 and 1.10 Å (107° apart) and 2 C at 1.49 and 1.50 Å (C–C–C 112°)", "H1, H3, H4, H5, H6, H7, H9, H10, H11 and H12": "1 C at 1.08 to 1.10 Å", "H2 and H8": "1 O at 1.01 to 1.02 Å, facing 1 O at 1.55 to 1.63 Å (O–H···O 176 to 178°)", "O1 and O6": "1 H at 1.01 to 1.02 Å and 1 C at 1.31 to 1.32 Å", "O2 and O5": "1 C at 1.23 to 1.24 Å", "O3 and O4": "2 C at 1.34 to 1.43 Å (117 to 118° apart)"}, "lowest_mixture_of_other_formulas": [{"formula": "H2O", "space_group": "R-3", "share_of_atoms": 0.621, "formation_energy_eV_per_atom": -1.067, "structure_is_from": "the Materials Project"}, {"formula": "C", "share_of_atoms": 0.379}], "energy_above_that_mixture_meV_per_atom": 210}, "structure": {"cell": {"a": 7.054, "b": 7.66, "c": 10.147, "alpha": 104.91, "beta": 107.08, "gamma": 87.29}, "sites": [["C", "2i", -0.0127, 0.2025, 0.4212], ["C", "2i", 0.0568, 0.7022, 0.4547], ["C", "2i", 0.0494, 0.4101, 0.8162], ["C", "2i", 0.0909, 0.3307, 0.68], ["C", "2i", 0.0913, 0.028, 0.1763], ["C", "2i", 0.1778, 0.1431, 0.4279], ["C", "2i", 0.2855, 0.273, 0.6813], ["C", "2i", 0.3848, 0.6776, 0.5975], ["C", "2i", 0.3273, 0.1815, 0.5578], ["C", "2i", 0.4588, 0.3136, 0.8141], ["C", "2i", 0.4715, 0.1811, 0.9015], ["H", "2i", -0.0394, 0.9492, 0.1662], ["H", "2i", 0.1216, 0.4526, 0.0867], ["H", "2i", 0.1283, 0.83, 0.6787], ["H", "2i", 0.0484, 0.1604, 0.1574], ["H", "2i", 0.167, -0.0442, 0.1001], ["H", "2i", 0.3348, 0.6156, 0.6676], ["H", "2i", 0.412, 0.8223, 0.6445], ["H", "2i", 0.4033, 0.8728, 0.9223], ["H", "2i", 0.4041, 0.6977, 0.2172], ["H", "2i", 0.5202, 0.6155, 0.5807], ["H", "2i", 0.4599, 0.45, 0.881], ["H", "2i", 0.4773, 0.1415, 0.5609], ["O", "2i", 0.1092, 0.4905, 0.1863], ["O", "2i", 0.157, 0.3835, 0.93], ["O", "2i", 0.2409, 0.6437, 0.4597], ["O", "2i", 0.2324, 0.0489, 0.3136], ["O", "2i", 0.3853, 0.0322, 0.8518], ["O", "2i", 0.4089, 0.7686, 0.968]], "relaxed_in": "r²SCAN+rVV10", "before_relaxation": {"source": "a measured one from the Crystallography Open Database", "space_group": "P-1", "cell": {"a": 7.289, "b": 7.963, "c": 10.276, "alpha": 105.94, "beta": 103.44, "gamma": 93.21}, "sites": [["C", "2i", 0.0167, 0.1946, 0.4347], ["C", "2i", 0.0264, 0.7205, 0.4407], ["C", "2i", 0.0631, 0.396, 0.8239], ["C", "2i", 0.1078, 0.3113, 0.6893], ["C", "2i", 0.1312, 0.0536, 0.189], ["C", "2i", 0.1946, 0.1415, 0.4382], ["C", "2i", 0.2894, 0.258, 0.689], ["C", "2i", 0.3249, 0.672, 0.5687], ["C", "2i", 0.3302, 0.174, 0.565], ["C", "2i", 0.4516, 0.3023, 0.8201], ["C", "2i", 0.4586, 0.1734, 0.9019], ["H", "2i", 0.0121, 0.9829, 0.1722], ["H", "2i", 0.071, 0.455, 0.0938], ["H", "2i", 0.0734, 0.8264, 0.6504], ["H", "2i", 0.1088, 0.1711, 0.1887], ["H", "2i", 0.1926, 0.0036, 0.1168], ["H", "2i", 0.2602, 0.6082, 0.6153], ["H", "2i", 0.3638, 0.7916, 0.6267], ["H", "2i", 0.409, 0.851, 0.936], ["H", "2i", 0.4295, 0.6893, 0.2062], ["H", "2i", 0.4348, 0.6178, 0.5517], ["H", "2i", 0.442, 0.4171, 0.8803], ["H", "2i", 0.4498, 0.1385, 0.5661], ["O", "2i", 0.0579, 0.4906, 0.1765], ["O", "2i", 0.1399, 0.3608, 0.932], ["O", "2i", 0.2005, 0.6698, 0.4393], ["O", "2i", 0.2499, 0.0581, 0.3217], ["O", "2i", 0.3723, 0.0259, 0.8568], ["O", "2i", 0.4219, 0.767, 0.9729]]}}, "measured": ["Measured at 292 K: a = 7.289 Å, b = 7.963 Å, c = 10.276 Å, α = 105.94°, β = 103.44° and γ = 93.21° (Acta Crystallographica E, 2006; COD 2208408). The relaxed volume is 8.5% smaller. In the measured cell, the relaxed fractional coordinates put the farthest atom 0.66 Å from its measured place."], "notes_on_the_results": {"notes": ["DFT reaches this structure both by itself and after a learned potential has taken the relaxation's first steps. No distortion of lower symmetry was looked for, except any that an order of spins or orbitals brings, so the crystal may be unstable against one.", "The crystal's relaxation moved far from the starting structure.", "Its volume ends 8% smaller than in the measured structure from which it began. The calculation leaves out thermal and zero-point expansion.", "The strongest bonds, judged by their lengths, form separate C₁₁H₁₂O₆ groups, and the shortest contact between those is H–O at 1.55 Å. Between atoms other than H it is O–O at 2.56 Å.", "No moments survive from a start with parallel spins.", "The band gap is indirect, from the zone-boundary point k = (0, 0.5, −0.5) to Γ. The least direct gap lies at the zone-boundary point k = (0, 0.5, −0.5). Here k is in the reciprocal axes of the conventional cell."]}, "run_times": {"relaxation_and_ground_state": ["The learned potential PET-MAD, first guess at the structure, which DFT may not use (58 atoms): 54 s on 4 vCPUs (AMD EPYC).", "r²SCAN+rVV10 single point, 2 runs (58 atoms, spin-polarised): 11 s (18 k-points) and 15 s (20 k-points) on 16 vCPUs (AMD EPYC).", "r²SCAN+rVV10 relaxation, 4 runs (58 atoms): from 7 s (12 k-points, 2 steps) to 27 s (84 k-points, 2 steps) on 16 vCPUs, summing to 79 s.", "r²SCAN+rVV10 single point with band energies, 3 runs (58 atoms, 24 k-points): from 11 s (bands at 15 k-points) to 24 s (bands at 107 k-points) on 16 vCPUs, summing to 51 s.", "Together these used 45 vCPU-minutes."]}}